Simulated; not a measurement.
{"material": "Fm-3m NbN(100) on P4/mmm TiAlN₂(001) [rock salt (100)]", "family": "joints between two conductors", "design": {"substrate": "TiAlN2", "film": "NbN", "fit": 1}, "method": "One abrupt interface between two stoichiometric slabs in vacuum, at 0 K, with the film strained to the substrate. Indices are on the axes of each space group's standard setting. Each crystal was relaxed beforehand in r²SCAN+rVV10 in VASP. The learned potential PET-MAD ranked its faces and endings, and with D3 chose the arrangement, and but for magnetic metals and some other magnets set the film's thinning and inner displacements and each slab's far face, which DFT holds as they are. r²SCAN+rVV10 in our DFT code (PAW, 480 eV, dipole correction) relaxed up to 6 Å on each side of the interface, and the same atoms of each slab alone, for up to three pairs of endings. The values are those of the pair with the highest work of separation less the cost of its two cuts, which is the potential's less what the bare slabs gain in DFT.", "check_against_measurements": {"summary": "The works were compared with published values for 30 pairs. The 6 pairs of solid elements, whose values rest on estimated surface energies, were 0.27 J/m² off (root mean square), but the 24 of a metal on a carbide, nitride or boride, mostly measured as liquid drops and then raised by 28% (the median by which the solid metals' calculated surface energies exceed their liquids' measured surface tensions), were 1.3 J/m² too high on average, and their differences hardly beat predicting none (1.15 against 1.26 J/m²). The work functions of 41 faces, nearly all of elements, were 0.31 eV off, and 0.11 eV too low on average. Works between other compounds, and the distance, are unchecked. About a fifth of the library was added after this comparison: most of its magnets, ordered alloys and semimetals, every crystal of over 24 atoms, and those with Pr, Nd or a noble gas.", "properties": {"work of separation": {"bar": "missed, with an error in a change of 1.18 J/m², against a bar of 0.45 and 1.44 for predicting no change", "least_change_taken_as_resolved": "1.45 J/m²"}, "contact potential": {"bar": "missed, with an error in a change of 0.41 eV, against a bar of 0.30 and 0.82 for predicting no change", "least_change_taken_as_resolved": "0.45 eV"}}}, "warnings": ["Under this face, TiAlN₂'s ordered cell has planes with unlike shares of Al and Ti, where a random alloy's are alike. So its bare levels and the values belong to this ordering and ending, and needn't be the alloy's.", "TiAlN₂ is a small ordered cell, which stands for a crystal whose mixed atoms are usually disordered.", "Nothing tests how far the two crystals would react in time, or whether this interface could be grown. Other faces, endings or oxygen contents can give very different values."], "substrate": {"formula": "TiAlN2", "space_group": "P4/mmm", "lattice_lengths_A": [2.923, 2.923, 4.207], "face": "(001)", "cells_in_the_ending": 1, "outer_planes_before_relaxing": "TiN, AlN at 2.1 Å", "on_the_relaxed_bare_face": "each element's outermost atom lies at a depth of 0.0 Å for N, 0.0 Å for Ti and 2.1 Å for Al", "bare_work_function_eV": 1.64}, "film": {"formula": "NbN", "space_group": "Fm-3m", "lattice_lengths_A": [4.404, 4.404, 4.404], "face": "(100)", "cells_in_the_ending": 1, "outer_planes_before_relaxing": "NbN, NbN at 2.2 Å", "on_the_relaxed_bare_face": "each element's outermost atom lies at a depth of 0.0 Å for N and 0.4 Å for Nb", "note": "The lattice lengths are the unstrained crystal's, and the bare levels the strained film's.", "bare_work_function_eV": 3.26}, "fit": "8 cells of NbN(100) on 9 of TiAlN₂(001), with [010] along [100], in 76.9 Å² and 204 atoms; the film is strained by −0.4% and −0.4% in the plane and +0.4% along its normal", "values": {"work_of_separation_J_per_m2": 1.75, "shortest_distance_across_A": 2.11, "contact_potential_eV": 1.61}, "standard_errors": {}, "definitions": {"work_of_separation_J_per_m2": "The energy to part the interface into two relaxed slabs, with the film still strained.", "shortest_distance_across_A": "The shortest distance between an atom of the substrate and one of the film.", "contact_potential_eV": "The film's work function less the substrate's, on the bare faces that join."}, "search": ["the learned potential PET-MAD, with D3's dispersion, relaxed 32 placings of 2 pairs of endings, and has a work of separation of 1.37 J/m² for this one", "TiAlN₂ ends, before relaxing and in one cell of its face, in TiN, AlN at 2.1 Å", "NbN ends, before relaxing and in one cell of its face, in NbN, NbN at 2.2 Å", "TiAlN₂'s indices are on its ordered cell's axes, and its (001) is the (100) face of its parent rock salt"], "other_endings": ["in the same DFT with TiAlN₂ ending in AlN, TiN at 2.1 Å, which ranks 0.64 J/m² behind: contact potential +0.69 eV and work of separation 1.11 J/m², with a bare work function of 2.57 eV for TiAlN₂ and N–Al nearest across (its joined cell's furthest atom, of N, moved 0.47 Å)"], "bonding": "shortest distance across 2.11 Å (N–Ti, the film's atom first); contacts within 1.17 times their covalent radii and 0.7 Å of both atoms' shortest: N–Ti 5.2 per nm² at 2.11–2.13 Å, Nb–N 1.3 per nm² at 2.30 Å, Nb–Ti 6.5 per nm² at 3.01–3.07 Å", "structure": {"cell_A": [[8.77, 0.0, 0.0], [0.0, 8.77, 0.0], [0.0, 0.0, 38.4]], "symbols": "Al N Ti N Al N Ti N Al N Ti N Al N Ti N Al N Ti N Al N Ti N Al N Ti N Al N Ti N Al N Ti N Al N Ti N Al N Ti N Al N Ti N Al N Ti N Al N Ti N Al N Ti N Al N Ti N Al N Ti N Al N Ti N Al N Ti N Al N Ti N Al N Ti N Al N Ti N Al N Ti N Al N Ti N Al N Ti N Al N Ti N Al N Ti N Nb N Nb N Nb N Nb N Nb N Nb N Nb N Nb N Nb N Nb N Nb N Nb N Nb N Nb N Nb N Nb N Nb N Nb N Nb N Nb N Nb N Nb N Nb N Nb N Nb N Nb N Nb N Nb N Nb N Nb N Nb N Nb N Nb N Nb N Nb N Nb N Nb N Nb N Nb N Nb N Nb N Nb N Nb N Nb N Nb N Nb N Nb N Nb N", "substrate_atoms": 108, "positions_from_the_learned_potential_A": [[8.77, 0.0, 7.09], [1.46, 1.46, 7.0], [1.46, 1.46, 9.16], [8.77, 8.77, 9.17], [0.0, 0.0, 11.24], [1.46, 1.46, 11.24], [1.46, 1.46, 13.33], [0.0, 8.77, 13.31], [0.06, 0.0, 15.42], [1.46, 1.47, 15.38], [1.46, 1.47, 17.71], [0.01, 8.77, 17.35], [8.77, 2.93, 7.09], [1.46, 4.39, 7.0], [1.46, 4.38, 9.16], [8.77, 2.92, 9.17], [0.0, 2.92, 11.24], [1.46, 4.39, 11.24], [1.46, 4.38, 13.33], [8.77, 2.92, 13.31], [8.77, 2.92, 15.42], [1.46, 4.39, 15.37], [1.46, 4.38, 17.38], [8.77, 2.92, 17.37], [8.77, 5.85, 7.09], [1.46, 7.31, 7.0], [1.46, 7.31, 9.16], [8.77, 5.85, 9.17], [0.0, 5.85, 11.24], [1.46, 7.31, 11.24], [1.46, 7.31, 13.33], [8.77, 5.85, 13.31], [8.76, 5.85, 15.43], [1.46, 7.3, 15.39], [1.46, 7.29, 17.68], [8.76, 5.85, 17.38], [2.92, 0.0, 7.09], [4.38, 1.46, 7.0], [4.38, 1.46, 9.16], [2.92, 8.77, 9.17], [2.92, 0.0, 11.24], [4.39, 1.46, 11.24], [4.38, 1.46, 13.33], [2.92, 8.77, 13.31], [2.88, 0.0, 15.43], [4.4, 1.45, 15.39], [4.4, 1.45, 17.44], [2.92, 8.77, 17.35], [2.92, 2.93, 7.09], [4.38, 4.39, 7.0], [4.38, 4.38, 9.16], [2.92, 2.92, 9.17], [2.92, 2.92, 11.24], [4.39, 4.39, 11.24], [4.39, 4.38, 13.33], [2.93, 2.92, 13.31], [2.93, 2.91, 15.43], [4.38, 4.38, 15.39], [4.37, 4.38, 17.68], [2.93, 2.91, 17.38], [2.92, 5.85, 7.09], [4.38, 7.31, 7.0], [4.38, 7.31, 9.16], [2.92, 5.85, 9.17], [2.92, 5.85, 11.24], [4.39, 7.31, 11.24], [4.38, 7.31, 13.33], [2.93, 5.85, 13.31], [2.94, 5.86, 15.43], [4.4, 7.32, 15.4], [4.4, 7.31, 17.45], [2.93, 5.85, 17.39], [5.85, 0.0, 7.09], [7.3, 1.46, 7.0], [7.31, 1.46, 9.16], [5.85, 8.77, 9.17], [5.85, 0.0, 11.24], [7.31, 1.46, 11.24], [7.31, 1.46, 13.33], [5.85, 8.77, 13.31], [5.85, 8.77, 15.39], [7.3, 1.45, 15.39], [7.31, 1.45, 17.42], [5.85, 8.77, 17.53], [5.85, 2.93, 7.09], [7.3, 4.39, 7.0], [7.31, 4.38, 9.16], [5.85, 2.92, 9.17], [5.85, 2.92, 11.24], [7.31, 4.39, 11.24], [7.31, 4.38, 13.33], [5.85, 2.92, 13.31], [5.85, 2.98, 15.42], [7.32, 4.38, 15.38], [7.32, 4.38, 17.71], [5.85, 2.92, 17.35], [5.85, 5.85, 7.09], [7.3, 7.31, 7.0], [7.31, 7.31, 9.16], [5.85, 5.85, 9.17], [5.85, 5.85, 11.24], [7.31, 7.31, 11.24], [7.31, 7.31, 13.33], [5.85, 5.84, 13.31], [5.85, 5.8, 15.43], [7.3, 7.32, 15.39], [7.31, 7.32, 17.43], [5.85, 5.84, 17.35], [8.0, 4.16, 31.12], [8.0, 6.36, 31.4], [7.99, 6.36, 29.2], [7.99, 4.16, 29.0], [7.99, 4.16, 26.84], [7.99, 6.36, 26.84], [8.13, 6.55, 24.74], [7.9, 4.36, 24.52], [7.92, 4.33, 22.25], [8.1, 6.53, 22.5], [8.04, 6.51, 20.32], [7.98, 4.35, 19.93], [3.61, 4.16, 31.12], [3.61, 6.36, 31.4], [3.61, 6.36, 29.2], [3.61, 4.16, 29.0], [3.6, 4.16, 26.84], [3.6, 6.36, 26.84], [3.74, 6.56, 24.74], [3.51, 4.36, 24.52], [3.55, 4.33, 22.25], [3.72, 6.53, 22.48], [3.57, 6.49, 20.3], [3.62, 4.35, 19.94], [5.81, 1.97, 31.12], [5.81, 4.16, 31.4], [5.8, 4.17, 29.2], [5.8, 1.97, 29.0], [5.8, 1.97, 26.84], [5.8, 4.16, 26.84], [5.69, 4.37, 24.74], [5.93, 2.17, 24.57], [5.9, 2.13, 22.29], [5.73, 4.33, 22.53], [5.8, 4.35, 20.32], [5.81, 2.14, 20.1], [8.0, 8.55, 31.12], [8.0, 1.97, 31.4], [7.99, 1.97, 29.2], [7.99, 8.55, 29.0], [7.99, 8.55, 26.84], [7.99, 1.97, 26.84], [8.13, 2.17, 24.74], [7.87, 8.75, 24.56], [7.9, 8.71, 22.29], [8.09, 2.14, 22.5], [8.04, 2.19, 20.32], [8.0, 8.73, 20.1], [1.42, 1.97, 31.12], [1.42, 4.16, 31.4], [1.42, 4.17, 29.2], [1.42, 1.97, 29.0], [1.41, 1.97, 26.84], [1.41, 4.16, 26.84], [1.31, 4.36, 24.73], [1.54, 2.17, 24.52], [1.51, 2.13, 22.24], [1.34, 4.33, 22.51], [1.41, 4.35, 20.35], [1.43, 2.14, 19.93], [3.61, 8.55, 31.12], [3.61, 1.97, 31.4], [3.61, 1.97, 29.2], [3.61, 8.55, 29.0], [3.6, 8.55, 26.84], [3.6, 1.97, 26.84], [3.74, 2.17, 24.74], [3.49, 8.75, 24.57], [3.51, 8.71, 22.3], [3.71, 2.13, 22.49], [3.58, 2.21, 20.3], [3.65, 8.73, 20.14], [5.81, 6.36, 31.12], [5.81, 8.55, 31.4], [5.8, 8.55, 29.2], [5.8, 6.36, 29.0], [5.8, 6.36, 26.84], [5.8, 8.55, 26.84], [5.68, 8.75, 24.73], [5.93, 6.56, 24.57], [5.91, 6.52, 22.3], [5.69, 8.71, 22.47], [5.84, 8.75, 20.26], [5.81, 6.57, 20.12], [1.42, 6.36, 31.12], [1.42, 8.55, 31.4], [1.42, 8.55, 29.2], [1.42, 6.36, 29.0], [1.41, 6.36, 26.84], [1.41, 8.55, 26.84], [1.3, 8.75, 24.74], [1.54, 6.56, 24.53], [1.51, 6.53, 22.25], [1.31, 8.72, 22.53], [1.42, 8.74, 20.31], [1.43, 6.55, 19.95]], "relaxed_positions_A": [[8.77, 0.0, 7.09], [1.46, 1.46, 7.0], [1.46, 1.46, 9.16], [8.77, 8.77, 9.17], [0.0, 0.0, 11.24], [1.46, 1.46, 11.24], [1.46, 1.45, 13.35], [-0.01, 8.77, 13.31], [0.07, -0.0, 15.56], [1.46, 1.46, 15.41], [1.46, 1.47, 18.02], [0.01, 8.77, 17.51], [8.77, 2.93, 7.09], [1.46, 4.39, 7.0], [1.46, 4.38, 9.16], [8.77, 2.92, 9.17], [0.0, 2.92, 11.24], [1.46, 4.39, 11.24], [1.46, 4.38, 13.36], [8.77, 2.92, 13.32], [8.75, 2.9, 15.51], [1.46, 4.38, 15.39], [1.47, 4.39, 17.4], [8.78, 2.94, 17.45], [8.77, 5.85, 7.09], [1.46, 7.31, 7.0], [1.46, 7.31, 9.16], [8.77, 5.85, 9.17], [0.0, 5.85, 11.24], [1.46, 7.31, 11.24], [1.46, 7.32, 13.35], [8.77, 5.85, 13.32], [8.75, 5.87, 15.51], [1.46, 7.31, 15.41], [1.46, 7.3, 18.03], [8.78, 5.83, 17.45], [2.92, 0.0, 7.09], [4.38, 1.46, 7.0], [4.38, 1.46, 9.16], [2.92, 8.77, 9.17], [2.92, 0.0, 11.24], [4.39, 1.46, 11.24], [4.38, 1.47, 13.37], [2.93, 8.77, 13.31], [2.85, -0.0, 15.57], [4.39, 1.46, 15.44], [4.38, 1.46, 17.6], [2.91, 8.77, 17.52], [2.92, 2.93, 7.09], [4.38, 4.39, 7.0], [4.38, 4.38, 9.16], [2.92, 2.92, 9.17], [2.92, 2.92, 11.24], [4.39, 4.39, 11.24], [4.4, 4.38, 13.35], [2.92, 2.92, 13.32], [2.95, 2.9, 15.51], [4.39, 4.39, 15.41], [4.38, 4.39, 18.02], [2.91, 2.94, 17.45], [2.92, 5.85, 7.09], [4.38, 7.31, 7.0], [4.38, 7.31, 9.16], [2.92, 5.85, 9.17], [2.92, 5.85, 11.24], [4.39, 7.31, 11.24], [4.38, 7.3, 13.36], [2.92, 5.85, 13.32], [2.95, 5.87, 15.51], [4.39, 7.31, 15.44], [4.38, 7.31, 17.6], [2.91, 5.83, 17.45], [5.85, 0.0, 7.09], [7.3, 1.46, 7.0], [7.31, 1.46, 9.16], [5.85, 8.77, 9.17], [5.85, 0.0, 11.24], [7.31, 1.46, 11.24], [7.31, 1.47, 13.37], [5.85, 8.77, 13.33], [5.84, 8.77, 15.5], [7.3, 1.46, 15.44], [7.31, 1.47, 17.59], [5.85, 8.77, 17.55], [5.85, 2.93, 7.09], [7.3, 4.39, 7.0], [7.31, 4.38, 9.16], [5.85, 2.92, 9.17], [5.85, 2.92, 11.24], [7.31, 4.39, 11.24], [7.29, 4.38, 13.35], [5.85, 2.92, 13.31], [5.85, 2.99, 15.57], [7.3, 4.38, 15.4], [7.32, 4.39, 18.04], [5.85, 2.94, 17.52], [5.85, 5.85, 7.09], [7.3, 7.31, 7.0], [7.31, 7.31, 9.16], [5.85, 5.85, 9.17], [5.85, 5.85, 11.24], [7.31, 7.31, 11.24], [7.31, 7.3, 13.36], [5.85, 5.85, 13.31], [5.85, 5.78, 15.57], [7.3, 7.31, 15.44], [7.31, 7.3, 17.59], [5.85, 5.83, 17.51], [8.01, 4.4, 31.3], [8.02, 6.59, 31.58], [8.01, 6.59, 29.37], [8.01, 4.4, 29.18], [8.01, 4.39, 27.01], [8.01, 6.59, 27.01], [8.16, 6.63, 24.93], [8.03, 4.39, 24.73], [8.07, 4.39, 22.42], [8.01, 6.57, 22.64], [8.03, 6.61, 20.45], [7.99, 4.38, 20.04], [3.63, 4.4, 31.3], [3.63, 6.59, 31.58], [3.63, 6.59, 29.37], [3.62, 4.4, 29.18], [3.62, 4.39, 27.01], [3.62, 6.59, 27.01], [3.78, 6.46, 24.88], [3.59, 4.28, 24.67], [3.64, 4.39, 22.4], [3.61, 6.59, 22.62], [3.68, 6.55, 20.44], [3.67, 4.37, 20.02], [5.82, 2.2, 31.3], [5.82, 4.4, 31.58], [5.82, 4.4, 29.37], [5.82, 2.2, 29.18], [5.81, 2.2, 27.01], [5.81, 4.39, 27.01], [5.73, 4.53, 24.82], [5.91, 2.31, 24.86], [5.81, 2.09, 22.67], [5.86, 4.36, 22.68], [5.83, 4.36, 20.57], [5.84, 2.12, 20.5], [8.01, 8.78, 31.3], [8.02, 2.2, 31.58], [8.01, 2.2, 29.37], [8.01, 8.78, 29.18], [8.01, 8.78, 27.01], [8.01, 2.2, 27.01], [8.1, 2.12, 24.92], [7.88, 8.76, 24.82], [8.04, 8.77, 22.6], [8.0, 2.2, 22.64], [8.03, 2.14, 20.46], [7.97, 8.76, 20.45], [1.44, 2.2, 31.3], [1.44, 4.4, 31.58], [1.43, 4.4, 29.37], [1.43, 2.2, 29.18], [1.43, 2.2, 27.01], [1.43, 4.39, 27.01], [1.46, 4.46, 24.91], [1.49, 2.2, 24.71], [1.42, 2.21, 22.41], [1.48, 4.37, 22.62], [1.43, 4.35, 20.48], [1.46, 2.15, 20.03], [3.63, 8.78, 31.3], [3.63, 2.2, 31.58], [3.63, 2.2, 29.37], [3.62, 8.78, 29.18], [3.62, 8.78, 27.01], [3.62, 2.2, 27.01], [3.72, 2.08, 24.87], [3.52, 8.65, 24.88], [3.75, 8.79, 22.69], [3.61, 2.2, 22.61], [3.69, 2.18, 20.44], [3.7, 8.76, 20.53], [5.82, 6.59, 31.3], [5.82, 8.78, 31.58], [5.82, 8.78, 29.37], [5.82, 6.59, 29.18], [5.81, 6.59, 27.01], [5.81, 8.78, 27.01], [5.71, 8.88, 24.68], [5.97, 6.72, 24.86], [5.79, 6.59, 22.67], [5.89, 8.73, 22.42], [5.81, 8.75, 19.85], [5.84, 6.61, 20.51], [1.44, 6.59, 31.3], [1.44, 8.78, 31.58], [1.43, 8.78, 29.37], [1.43, 6.59, 29.18], [1.43, 6.59, 27.01], [1.43, 8.78, 27.01], [1.33, 8.71, 24.83], [1.57, 6.57, 24.66], [1.44, 6.55, 22.4], [1.5, 8.76, 22.68], [1.46, 8.77, 20.57], [1.46, 6.6, 20.03]], "largest_force_eV_per_A": 0.073}, "run_times": ["structure search with the learned potential PET-MAD and D3 (204 atoms): 416 s on 16 vCPUs (AMD EPYC).", "r²SCAN+rVV10 relaxation of a slab in our DFT code, 7 runs (96 to 204 atoms): 64 to 2,080 s each on 16 vCPUs (AMD EPYC, Intel Xeon).", "r²SCAN+rVV10 single point of a slab in our DFT code, 5 runs (96 to 204 atoms): 70 to 355 s each on 16 vCPUs (AMD EPYC, Intel Xeon)."]}